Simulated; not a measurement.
{"formula": "YCo4In", "space_group": "F-43m", "property": "relaxed structure and formation energy", "method": {"name": "r²SCAN", "program": "dft", "known_error": "On magnetic metals in our tests, it missed measured formation enthalpies by 0.08 eV per atom and volumes by 2% on average. Its competing phases and elements may have used any of our builds. Put on one zero, their energies agreed within 0.13 meV per atom in nine of ten, but about one magnetic run in fifty ended in another state."}, "notes": ["A learned potential took the relaxation's first steps, and DFT finished it. No distortion of lower symmetry was looked for, except any that an order of spins or orbitals brings, so the crystal may be unstable against one.", "The hull is built from a list of measured and predicted phases of these elements, in the same method. Most of those were relaxed by a learned potential and then loosely by DFT, which in a few left the potential's cell as it was.", "In our tests the cohesive energies of 22 transition metals missed by 0.4 eV per atom on average, and a compound carries its elements' errors in proportion.", "The states at the Fermi level are averaged over about 0.1 eV.", "The formation energy is relative to hcp Y (ferromagnetic in r²SCAN, unlike the real metal; the moments lower that metal by about 40 meV per Y atom), ferromagnetic fcc Co (lower in r²SCAN than its usual form) and tetragonal In.", "Our list of phases has no other structure of this formula, so none was compared.", "r²SCAN puts the magnetic metals Cr, Fe and Co too low in energy beside many of their compounds, so one that has been made can seem unstable, most of all where that element is among its competing phases. In our tests, the formation energies of CoSb, Co₂P, Zr₂Co, HfCo₂, FeGe, FeSi and Cr₃Si lay about 0.1 to 0.2 eV per atom above measured ones, but those of Pt's alloys with Cr or Fe (CrPt₃, FePt, FePt₃ and Fe₃Pt) lay about as far below.", "r²SCAN can give a metal moments that are too large, or that the real one lacks, and can choose the wrong order."], "values": {"formation_energy_eV_per_atom": -0.099, "energy_above_hull_meV_per_atom": 115, "cohesive_energy_eV_per_atom": 4.34, "band_gap_eV": 0.0, "states_at_fermi_level_per_eV_per_atom": 1.15, "unenhanced_sommerfeld_coefficient_mJ_per_K2_per_mol_of_atoms": 2.71, "density_g_per_cm3": 8.2, "volume_Å3_per_atom": 14.84, "magnetic_order": "ferromagnetic", "kind_of_order_is_decided_in_this_method": true, "net_moment_μB_per_formula_unit": 6.48, "dimensions_of_bonding": 3, "is_polar": false, "nearest_neighbours_Å": {"Co–Co": 2.49, "Co–In": 2.94, "Y–Co": 2.94}, "neighbours": {"Y": "12 Co at 2.94 Å and 4 In at 3.07 Å", "Co": "6 Co (3 at 2.49 and 3 at 2.52 Å), 3 Y at 2.94 Å and 3 In at 2.94 Å [icosahedron]", "In": "12 Co at 2.94 Å and 4 Y at 3.07 Å"}, "lowest_mixture_of_other_formulas": [{"formula": "YCo11", "space_group": "I4_1/amd", "share_of_atoms": 0.727, "formation_energy_eV_per_atom": -0.06, "structure_is_from": "our own calculations"}, {"formula": "Y3In5", "space_group": "Pnma", "share_of_atoms": 0.242, "formation_energy_eV_per_atom": -0.621, "structure_is_from": "the Materials Project"}, {"formula": "YIn", "space_group": "Cmcm", "share_of_atoms": 0.03, "formation_energy_eV_per_atom": -0.621, "structure_is_by_analogy": true}], "energy_above_that_mixture_meV_per_atom": 115}, "structure": {"cell": {"a": 7.088}, "sites": [["Y", "4a", 0, 0, 0], ["Co", "16e", 0.6259, 0.6259, 0.6259], ["In", "4c", 0.25, 0.25, 0.25]], "relaxed_in": "r²SCAN", "before_relaxation": {"source": "a calculated one from the Alexandria database", "space_group": "F-43m", "cell": {"a": 7.064}, "sites": [["Y", "4a", 0, 0, 0], ["Co", "16e", 0.6244, 0.6244, 0.6244], ["In", "4c", 0.25, 0.25, 0.25]]}}, "notes_on_the_results": {"notes": ["The YIn in the mixture lies 17 meV per atom below a measured form, which is in space group Pm-3m (COD 1539397).", "The relaxed crystal is itself among the listed phases, one built by analogy with a form of LuCo₄In."]}, "run_times": {"relaxation_and_ground_state": ["The learned potential PET-OMat, first guess at the structure, which DFT may not use (6 atoms): 7 s on 4 vCPUs (Intel Xeon).", "r²SCAN single point, 12 runs: from 6 s (6 atoms, 7×7×7 k-mesh, light settings) to 68 s (12 atoms, 216 k-points, spin-polarised, light settings) on 4 vCPUs, summing to 4.3 min.", "r²SCAN single point, 2 runs (12 atoms, spin-polarised): 25 s (512 k-points) and 47 s (500 k-points) on 16 vCPUs (Intel Xeon).", "r²SCAN relaxation (6 atoms, 432 k-points, spin-polarised, 6 steps): 24 s on 4 vCPUs (Intel Xeon).", "r²SCAN relaxation, 5 runs (spin-polarised): from 14 s (6 atoms, 432 k-points, 2 steps) to 59 s (12 atoms, 256 k-points, 8 steps) on 16 vCPUs, summing to 2.2 min.", "r²SCAN single point (12 atoms, 256 k-points, spin-polarised, light settings): 55 s on 4 vCPUs (Intel Xeon).", "r²SCAN single point with band energies (6 atoms, 1,024 k-points, bands at 96 k-points, spin-polarised): 38 s on 4 vCPUs (Intel Xeon).", "Together these used 80 vCPU-minutes."]}}